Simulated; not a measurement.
{"formula": "Mg3IrAg2In3", "space_group": "P-62m", "property": "Bader charges", "method": {"name": "r²SCAN, with Bader's analysis of the density", "program": "our DFT code", "known_error": "In our tests on over 100 crystals, our DFT code's and VASP's mean charges of an element differed by 0.01 e in the median, and by about 0.3 e at most, in perchlorates, where our DFT code's match a calculation with all the electrons."}, "notes": ["A Bader charge is not an oxidation state: in a salt it's usually smaller, and in an alloy it also counts how the atoms share the space.", "Our own script averages the atoms' charges, and gives any maximum of the density on a bond between two like atoms of a non-metal or metalloid to those atoms.", "Electrons between the atoms, as in an electride, count as an atom's unless the density has a maximum there.", "The values leave out spin–orbit coupling."], "values": {"mean_charges_e": {"Mg": 1.57, "Ir": -2.53, "Ag": -0.83, "In": -0.17}, "mean_basin_volumes_Å3": {"Mg": 6.3, "Ir": 32.1, "Ag": 24.8, "In": 24.5}}, "structure": {"cell": {"a": 7.889, "c": 3.231}, "sites": [["Mg", "3f", 0.2685, 0, 0], ["Ir", "1b", 0, 0, 0.5], ["Ag", "2c", "1/3", "2/3", 0], ["In", "3g", 0.6352, 0, 0.5]], "relaxed_in": "r²SCAN", "starting_structure": "a calculated one from the Alexandria database"}, "ground_state": {"method": "r²SCAN", "program": "our DFT code", "energy_above_hull_meV_per_atom": 34, "magnetic_order": "none"}, "run_times": {"this_property": ["Our DFT code, r²SCAN single point with Bader charges (9 atoms, 735 k-points): 35 s on 4 vCPUs (AMD EPYC)."]}}